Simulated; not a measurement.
{"molecule": "ZrF2(NMe2)", "what": "The cross section and rate for the ionisation of (dimethylamido)difluorozirconium by electrons, with its polarisability, in the gas", "formula": "C2H6F2NZr", "ligands": {"NMe2": "dimethylamido"}, "about": "Each species is calculated as one molecule in vacuum, in its lowest form found. Molecules are chosen to fill series, and some have never been made.", "series": ["The ions of MF2(NMe2), in the gas", "The ions of Zr(NMe2)X2, in the gas", "The ions of ZrF2X, in the gas", "The ions of ZrFₙ(NMe2), in the gas", "The ions of ZrF₃₋ₙ(NMe2)ₙ, in the gas", "The ions of ZrF2(NMe2)ₙ, in the gas"], "method": {"structure": "The lowest form found of the neutral, a doublet, from starts that the learned potential OrbMol-v2 proposed. It was relaxed in ωB97X-D3(BJ), in PySCF.", "cross_section": "The binary-encounter-Bethe (BEB) model of Kim and Rudd (Phys. Rev. A 50, 3954), a formula with no fitted constant, on the binding and kinetic energies of Hartree–Fock orbitals from PySCF 2.15.1. Those are in def2-TZVP. The level with the largest share (100%) of the orbital that ωB97X-D3(BJ)'s ion lacks is moved to ωB97M-V's vertical ionisation energy, as is any that lies above that, and the others keep Hartree–Fock's energies, which are often too deep. The rates depend strongly on those levels, so they're rougher than the peak. It's the total over all the ions that a collision gives, but leaves out excitation followed by autoionisation. Orbitals of like energies are listed together. Atoms beyond Ne have that basis uncontracted, and SBKJC core potentials, after Huo and Kim (Chem. Phys. Lett. 319, 576). Ionisation from those cores is left out.", "on_G₀W₀'s_levels": "The same sum, on ωB97X-D3(BJ)'s orbitals in that basis, with their binding energies from PySCF's G₀W₀ (density-fitted, by analytic continuation), and with no level moved. Each estimates a band of the photoelectron spectrum, without spin–orbit coupling, though beyond about 20 eV a real band often breaks up into satellites. Levels that DFT puts deeper than 40 eV only keep DFT's energies, and are marked so. A level's make-up is Löwdin's, in the free atoms' orbitals. Each spin has levels of its own, which only roughly stand for the ion's multiplets.", "dipole_and_polarisability": "ωB97M-V without its VV10 term, in PySCF, with all electrons in x2c-TZVPPall and diffuse functions. The polarisability is the electronic part alone, from the dipole in small static fields."}, "checks_against_measurements": ["On 1 measured peak cross section of a transition metal's compound, BEB on Hartree–Fock's levels is off by 0.30 Å² (2.0%), but that is too few to judge. BEB on G₀W₀'s levels is off by 9.7%.", "The rates, and the cross sections away from the peak, aren't checked.", "On 23 measured first photoelectron bands of transition metals' compounds (mostly closed shells), G₀W₀ is off by a mean of 0.25 eV (2.6%) and at most 0.7 eV, which passes the limit of 5% that was set beforehand. Their deeper levels aren't checked.", "On 16 measured polarisabilities (of hydrides, halides, three metallocenes and OsO4), ωB97M-V is off by a mean of 0.31 Å³ (3.6%), which passes the limit of 6% that was set beforehand, as do its trends. It had no case like this one, so this counts as unchecked."], "vertical_ionisation_energy_eV": {"ωB97M-V": 6.8, "PBE0-D3(BJ)": 6.83, "r²SCAN-D4": 6.79, "B2GP-PLYP-D3(BJ)": 6.77, "CCSD(T)": 6.81}, "Hartree–Fock_orbitals_[binding_eV,kinetic_eV,electrons]": [[7.9, 28.2, 1, "moved to the ionisation energy"], [9.8, 37.8, 1], [10.1, 40.0, 1], [12.8, 44.7, 2], [14.4, 34.3, 2], [15.1, 27.7, 2], [16.4, 80.3, 6], [16.5, 48.2, 2], [16.7, 78.2, 2], [17.2, 26.4, 2], [17.2, 66.8, 2], [17.4, 50.3, 2], [17.7, 60.6, 2], [22.8, 40.6, 2], [26.3, 36.9, 2], [32.2, 47.4, 2], [38.6, 84.2, 2], [40.0, 79.1, 1], [40.3, 87.6, 1], [40.5, 42.1, 1], [42.2, 40.4, 1], [42.8, 67.3, 1], [43.2, 58.7, 1], [44.2, 64.6, 2], [69.0, 27.7, 2], [306.4, 436.0, 4], [423.0, 601.9, 2], [714.1, 1013.4, 4]], "BEB_cross_section_Å²": {"8 eV": 0.218, "10 eV": 0.583, "12 eV": 1.11, "15 eV": 1.94, "20 eV": 4.22, "30 eV": 8.2, "50 eV": 11.9, "70 eV": 13.0, "100 eV": 13.1, "200 eV": 11.0, "500 eV": 6.79, "1000 eV": 4.2}, "its_peak": {"eV": 86, "Å²": 13.2}, "BEB_rate_coefficient_for_Maxwellian_electrons_m³_per_s": {"kT = 2 eV": {"value": 7.1e-16, "with_the_methods'_highest_and_lowest_ionisation_energies": [7e-16, 7.2e-16]}, "kT = 3 eV": {"value": 3.6e-15, "with_the_methods'_highest_and_lowest_ionisation_energies": [3.6e-15, 3.7e-15]}, "kT = 5 eV": {"value": 1.8e-14, "with_the_methods'_highest_and_lowest_ionisation_energies": [1.8e-14, 1.8e-14]}, "kT = 10 eV": {"value": 8.6e-14, "with_the_methods'_highest_and_lowest_ionisation_energies": [8.6e-14, 8.6e-14]}}, "on_G₀W₀'s_levels": {"G₀W₀_levels_[binding_eV,kinetic_eV,electrons,make-up]": [[6.9, 27.2, 1, "63% Zr 4d, 33% Zr 5s"], [9.2, 40.1, 2, "63% N 2p"], [11.7, 48.9, 2, "42% N 2p"], [13.6, 42.3, 2, "46% C 2p, 28% H 1s"], [14.1, 79.3, 4, "89% F 2p"], [14.4, 29.5, 2, "58% C 2p, 37% H 1s"], [14.4, 77.5, 4, "88% F 2p"], [14.7, 78.2, 2, "81% F 2p"], [15.2, 79.3, 2, "86% F 2p"], [15.7, 38.1, 2, "43% C 2p, 26% N 2p"], [16.0, 26.5, 2, "52% C 2p, 25% H 1s"], [16.3, 30.0, 2, "48% C 2p, 23% H 1s"], [20.4, 41.6, 2, "32% H 1s, 22% C 2s"], [23.4, 38.1, 2, "48% C 2s, 31% H 1s"], [27.7, 48.1, 2, "41% N 2s, 27% C 2s"], [33.7, 100.7, 2, "76% F 2s, 20% Zr 4p"], [34.8, 103.2, 2, "82% F 2s"], [36.6, 41.6, 1, "100% Zr 4p"], [37.6, 43.1, 3, "90% Zr 4p"], [38.8, 49.3, 2, "76% Zr 4p"], [60.8, 27.8, 2, "97% Zr 4s", "DFT's"], [280.5, 435.5, 4, "99% C 1s", "DFT's"], [392.1, 601.4, 2, "100% N 1s", "DFT's"], [672.7, 1012.9, 4, "100% F 1s", "DFT's"]], "BEB_cross_section_Å²": {"8 eV": 0.208, "10 eV": 0.667, "12 eV": 1.26, "15 eV": 2.38, "20 eV": 5.45, "30 eV": 9.99, "50 eV": 14.0, "70 eV": 15.2, "100 eV": 15.2, "200 eV": 12.6, "500 eV": 7.66, "1000 eV": 4.72}, "its_peak": {"eV": 82, "Å²": 15.3}, "BEB_rate_coefficient_for_Maxwellian_electrons_m³_per_s": {"kT = 2 eV": 8e-16, "kT = 3 eV": 4.3e-15, "kT = 5 eV": 2.2e-14, "kT = 10 eV": 1e-13}, "agreement": "Its first level, at 6.86 eV, is 1% above ωB97M-V's vertical ionisation energy. Its peak is 16% above that on Hartree–Fock's levels, and its rate at kT = 3 eV is 19% above theirs."}, "in_ωB97M-V": {"dipole_moment_D": 2.77, "mean_polarisability_Å³": 12.6}, "atoms_in_ωB97X-D3(BJ)_Å": "Zr 0.000 0.000 0.000; F -1.675 -0.491 -0.822; F 0.224 1.127 1.549; C 1.681 -1.563 -2.025; N 1.673 -0.708 -0.851; C 3.005 -0.406 -0.357; H 2.164 -2.525 -1.812; H 2.217 -1.090 -2.857; H 0.659 -1.768 -2.358; H 2.952 0.236 0.528; H 3.601 0.117 -1.116; H 3.542 -1.321 -0.075", "run_times": ["ωB97X-D3(BJ) relaxations of a neutral species, with its vibrations, and its single points in four functionals and with spin–orbit coupling, and its ions at that structure, its Hartree–Fock orbitals and its dipole in small fields, in PySCF (12 atoms): 1,010 s on 8 vCPUs (AMD EPYC).", "ωB97X-D3(BJ) single points of a neutral and its cation, with the neutral's Hartree–Fock orbitals and G0W0 levels, in PySCF (12 atoms): 153 s on 4 vCPUs (Intel Xeon)."]}